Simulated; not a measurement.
{"formula": "LaIrO3", "space_group": "Pnma", "property": "Seebeck coefficient against doping and temperature", "of": {"carriers": "holes"}, "method": {"name": "Boltzmann equation at a constant relaxation time, on r²SCAN's bands with spin–orbit coupling", "program": "The DFT code and BoltzTraP2 26.3.1", "known_error": "In our only tests with gaps over 1 eV in r²SCAN, on three oxides and TiCoSb, whose gaps reach 2.2 eV, it fell short of all 14 measured coefficients, typically by a third."}, "notes": ["BoltzTraP2 interpolated the bands from 199 k-points that symmetry leaves distinct, and misses further points near the edges by about 1 meV.", "Each mass is that of one parabolic band with as many holes and the same conductivity or Seebeck coefficient. Those are of the holes alone, and count the undoped crystal's own among them.", "The values without an axis are for grains of all orientations side by side.", "While one sign of carrier conducts, the coefficient depends on how the relaxation time changes with energy, and not on its length. The second set of values has scattering in proportion to the density of states, which in doped crystals missed measurements by more, nearly always falling short, and sometimes had the wrong sign.", "Doping only moves the Fermi level in the static crystal's bands, which is crude at 10²¹ per cm³. Phonon drag and polarons are left out, and whether the crystal can be so doped or so heated isn't calculated.", "The remaining notes are on the crystal's structure and ground state.", "In our tests on compounds of Rh, Ir, Pd, Pt or Au with oxygen or a halogen, the gap in r²SCAN was typically 30 to 50% narrower than HSE06's, which may itself be too wide."], "caution": "Some of these results are doubtful; see the notes after them.", "structure": {"cell": {"a": 5.897, "b": 7.928, "c": 5.446}, "sites": [["La", "4c", 0.0715, 0.25, 0.4775], ["Ir", "4a", 0, 0, 0], ["O", "4c", 0.4703, 0.25, 0.6044], ["O", "8d", 0.1978, 0.5509, 0.6866]], "relaxed_in": "r²SCAN", "starting_structure": "a calculated one from the Alexandria database"}, "values": {"net_doping_per_cm3": [1e+18, 1e+19, 1e+20, 1e+21], "seebeck_coefficient_microvolt_per_K": {"300 K": [612, 415, 226, 84], "600 K": [715, 518, 323, 148], "900 K": [104, 538, 374, 185]}, "seebeck_coefficient_with_scattering_by_density_of_states_microvolt_per_K": {"300 K": [546, 349, 166, 41], "600 K": [645, 448, 254, 86], "900 K": [276, 487, 308, 124]}, "seebeck_coefficient_by_axis_microvolt_per_K": {"a": {"300 K": [628, 431, 243, 95], "600 K": [730, 534, 338, 156], "900 K": [-159, 517, 382, 190]}, "b": {"300 K": [613, 416, 226, 84], "600 K": [718, 520, 325, 152], "900 K": [562, 566, 376, 187]}, "c": {"300 K": [600, 402, 213, 73], "600 K": [696, 500, 305, 131], "900 K": [-163, 494, 358, 172]}}, "conductivity_over_relaxation_time_1e18_per_ohm_m_s": {"300 K": [0.011, 0.11, 1.1, 9.2], "600 K": [0.0095, 0.095, 0.94, 8.4], "900 K": [0.024, 0.083, 0.79, 7.3]}, "conductivity_over_relaxation_time_by_axis_1e18_per_ohm_m_s": {"a": {"300 K": [0.0065, 0.065, 0.65, 6.8], "600 K": [0.0064, 0.064, 0.64, 6.2], "900 K": [0.024, 0.061, 0.57, 5.4]}, "b": {"300 K": [0.018, 0.18, 1.7, 15], "600 K": [0.015, 0.15, 1.5, 14], "900 K": [0.026, 0.13, 1.3, 12]}, "c": {"300 K": [0.0091, 0.091, 0.86, 6.3], "600 K": [0.0069, 0.068, 0.67, 5.5], "900 K": [0.022, 0.056, 0.52, 4.5]}}, "undoped_seebeck_coefficient_microvolt_per_K": {"600 K": -120, "900 K": -171}, "undoped_seebeck_coefficient_with_scattering_by_density_of_states_microvolt_per_K": {"600 K": 184, "900 K": 54}, "undoped_seebeck_coefficient_by_axis_microvolt_per_K": {"a": {"600 K": -497, "900 K": -407}, "b": {"600 K": 772, "900 K": 442}, "c": {"600 K": -442, "900 K": -406}}, "undoped_conductivity_over_relaxation_time_1e18_per_ohm_m_s": {"600 K": 0.00044, "900 K": 0.024}, "undoped_conductivity_over_relaxation_time_by_axis_1e18_per_ohm_m_s": {"a": {"600 K": 0.00048, "900 K": 0.027}, "b": {"600 K": 0.00037, "900 K": 0.02}, "c": {"600 K": 0.00047, "900 K": 0.025}}, "undoped_carriers_of_each_sign_per_cm3": {"600 K": 2.1e+16, "900 K": 1.2e+18}, "fermi_level_below_the_valence_band_top_eV": {"300 K": [-0.12, -0.06, 0.01, 0.12], "600 K": [-0.3, -0.18, -0.06, 0.1], "900 K": [-0.46, -0.33, -0.15, 0.05]}, "conductivity_mass_in_electron_masses": {"300 K": [2.5, 2.5, 2.6, 3.0], "600 K": [3.0, 3.0, 3.0, 3.3], "900 K": [3.5, 3.5, 3.5, 3.9]}, "seebeck_mass_in_electron_masses": {"300 K": [2.5, 2.5, 2.6, 3.0], "600 K": [2.8, 2.8, 2.8, 3.0], "900 K": [2.8, 2.8, 2.8, 2.8]}, "highest_power_factor_over_relaxation_time_1e10_W_per_m_K2_s": {"300 K": 6.9, "600 K": 19, "900 K": 25}, "doping_at_that_power_factor_per_cm3": {"300 K": 5e+20, "600 K": 1e+21, "900 K": 1e+21}, "seebeck_coefficient_at_that_power_factor_microvolt_per_K": {"300 K": 122, "600 K": 148, "900 K": 185}, "gap_of_these_bands_eV": 1.02}, "ground_state": {"method": "r²SCAN", "program": "dft", "energy_above_hull_meV_per_atom": 75, "magnetic_order": "none"}, "notes_on_the_results": {"notes": ["The undoped crystal's own electrons and holes change the coefficient by 10 μV/K or more up to 10¹⁹ per cm³ at 900 K, and the second set's often at heavier doping and lower temperature too. Those values hang on the gap, and on giving electrons and holes the same relaxation time. r²SCAN usually makes a gap too narrow. HSE06 gives these bands a gap of 2.16 eV.", "The bands have a gap of 1.02 eV, against a gap of 1.10 eV without spin–orbit coupling. r²SCAN puts empty f bands too low and filled ones too high, so these results would be unreliable if the narrow f bands of La lay near a band edge, which this calculation doesn't tell.", "Within 0.3 eV of their top, the valence bands have maxima at Γ (one valley) and at the zone-boundary point k = (0.5, 0, 0.5) (one valley, 0.26 eV lower). Here k is in the reciprocal axes of the conventional cell. Valleys with a barrier of under 15 meV between them count as one.", "The undoped values hang on the gap, and the coefficient above all on the assumption that electrons and holes have the same relaxation time. At 600 and 900 K the two sets disagree even in its sign, so the bands alone don't settle it. At 600 K they hold only for a perfect crystal, since a real one's defects can outnumber so few carriers. At 300 K the gap is too wide for the sums to give them.", "The highest power factor is sought among the dopings of 10¹⁷ to 10²¹ per cm³ that give the coefficient the carriers' own sign, and leave the Fermi level within 0.5 eV of the gap. At 600 and 900 K it is still rising at one of those limits."]}, "run_times": {"this_property": ["r²SCAN+SOC single point with band energies, 2 runs (20 atoms, 36 k-points): 31 s (bands at 36 k-points) and 77 s (bands at 191 k-points) on 16 vCPUs (AMD EPYC).", "BoltzTraP2, band interpolation and Boltzmann transport (20 atoms, 13 bands, 199 irreducible k-points): 6 s on 4 vCPUs (AMD EPYC).", "BoltzTraP2, band interpolation and search for valleys (20 atoms, 13 bands, 199 irreducible k-points): 3 s on 4 vCPUs (AMD EPYC).", "Together these used 29 vCPU-minutes."]}}